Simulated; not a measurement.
{"formula": "YCu2Sn", "space_group": "P6_3/mmc", "property": "orbital make-up of the electronic states", "method": {"name": "r²SCAN, with Löwdin's projections of the states", "program": "our DFT code", "known_error": "In our tests on 61 crystals, our DFT code and VASP agreed within 0.05 eV on a centre and 1 point on a share nine times in ten, but another choice of orbitals often changes a share by 10 to 60% of itself, and typically moves a centre by 0.1 eV, or by 0.3 for an early metal's d and 0.7 for a metal's p."}, "notes": ["Our DFT code projects the states on free atoms' orbitals, made orthogonal by Löwdin's method, and our own script averages over energy, so counts and shares are approximate.", "A shell's centre is the mean energy of the middle 80% of its filled states, over all its element's atoms, and its marks are the means around their 10% and 90% points. Its count includes its share of the bonds, so a formally empty shell has one too.", "Energies are from the Fermi level, and states are counted down to −12 eV, or −17 for Y 4d, Sn 5s and Sn 5p. A shell may have gaps between its marks, so its centre is a mean and needn't be a level. Weight in a distant band can pull a mark far out, and the centre too.", "Densities of states are of both spins, and are converged to about 5%, except beside narrow peaks and in dips. Those at the Fermi level are averaged over about 0.1 eV, so beside a steep edge they take in its tail.", "The rest of the states lies in shells that aren't named, such as most elements' outer s, or in no orbital, as between the atoms. Most metals' empty p shells aren't projected on, so their neighbours' counts and shares take in part of that weight.", "The d shell of Y is wide enough to take in part of the neighbours' states, so its weight in the filled states and at the Fermi level can be too high.", "These states are calculated without spin–orbit coupling, which would split Sn 5p."], "values": {"filled_shells": {"Y 4d": {"electrons_per_atom": 2.3, "centre_eV": -2.23, "lower_mark_eV": -6.0, "upper_mark_eV": -0.2}, "Cu 3d": {"electrons_per_atom": 9.7, "centre_eV": -3.12, "lower_mark_eV": -3.9, "upper_mark_eV": -2.3}, "Sn 5s": {"electrons_per_atom": 1.4, "centre_eV": -7.81, "lower_mark_eV": -9.1, "upper_mark_eV": -3.0}, "Sn 5p": {"electrons_per_atom": 3.3, "centre_eV": -2.73, "lower_mark_eV": -5.3, "upper_mark_eV": -0.4}}, "states_at_the_fermi_level_per_eV_per_atom": 0.47, "mean_states_per_eV_per_atom_in_ranges_from_the_fermi_level": {"−1.5 to 0 eV": 0.56, "−0.3 to 0 eV": 0.62, "0 to 0.3 eV": 0.35, "0 to 1.5 eV": 0.18}, "shares_at_the_fermi_level_percent": {"Y 4d": 43, "Sn 5p": 29, "Cu 3d": 14, "Sn 5s": 1, "the rest": 12}, "states_at_the_fermi_level_per_eV_per_atom_of_its_element": {"Y 4d": 0.81, "Cu 3d": 0.13, "Sn 5s": 0.016, "Sn 5p": 0.55}}, "structure": {"cell": {"a": 4.42, "c": 8.779}, "sites": [["Y", "2c", "1/3", "2/3", 0.25], ["Cu", "4f", "1/3", "2/3", 0.5985], ["Sn", "2a", 0, 0, 0]], "relaxed_in": "r²SCAN", "starting_structure": "a calculated one from the Alexandria database"}, "ground_state": {"method": "r²SCAN", "program": "our DFT code", "energy_above_hull_meV_per_atom": 78, "magnetic_order": "none"}, "notes_on_the_results": {"notes": ["Within 1.5 eV of the Fermi level the density of states, per eV and atom and averaged over about 0.1 eV, is highest (0.67) at −0.25 eV. Within 1.5 eV of the Fermi level it is lowest (0.077) at +1.05 eV."]}, "run_times": {"this_property": ["Our DFT code, r²SCAN single point with density of states (8 atoms, 324 k-points, 2,312-point k-mesh for the density of states): 30 s on 4 vCPUs (AMD EPYC)."]}}